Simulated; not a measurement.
{"property": "core-level binding energies and their shifts (XPS)", "surface": "AlN(10-10), with one OH on each top Al and one H on each top N", "species": "InMe3 (trimethylindium), adsorbed whole. Its In is bonded to 1 O of the surface.", "structure_from": "r²SCAN+rVV10 in our DFT code relaxed it, after a search with a learned potential. It's the lowest structure found in which the adsorbate stays whole, and its reactions, which may lead lower, weren't searched for. In that functional it lies at -1.00 eV from the clean slab and the free adsorbate.", "series": ["Core levels after adsorption of the compounds MMe3 on AlN(10-10), with one OH on each top Al and one H on each top N, changing the central atom M", "Core levels after adsorption of InMe3 on AlN(10-10), changing how the surface is ended"], "slab": "The slab was cut from the bulk crystal, with 4 bilayers and the same ending on its back. That and the lowest 2 bilayers are held. The best arrangements from annealing with the learned potential PET-MAD-S were at most 0.01 eV lower in DFT. Here its cell has 48 Al, 48 N, 12 O, 33 H, In and 3 C in all, on 0.93 nm², which makes 1.08 of the added species per nm². The clean face is metastable, as a rearranged form of a slab of 132 atoms lies about 1.3 eV lower in r²SCAN+rVV10.", "definition": "A binding energy is the energy that takes one electron out of that atom's core shell, with the other electrons relaxed and the nuclei held, as in the main line of an X-ray photoelectron spectrum (XPS). It counts from the clean face's vacuum level, with the substrate's own lines held where they are on the clean face, as spectra are aligned in practice. A measured spectrum counts from the sample's Fermi level, and so lies several eV lower, so it's the distances between the lines here, the substrate's included, that compare with one. A shift is this line less the other, so that a positive one is a higher binding energy. Its initial-state part is the change in the depth of the shell's Kohn–Sham level without a hole, and its final-state part is the rest, which is negative where the hole is better screened. Satellites, multiplets and vibrations are left out.", "method": "Plane-wave PAW DFT in VASP 6.6.1, in r²SCAN, HSE06 and PBEsol, all on that one structure, with a cutoff of 450 eV, real-space projectors, Gaussian smearing of 0.05 eV, the Γ point, and the Coulomb kernel cut off across the vacuum. The PAW files are Al_GW, N_GW, O, H, In_d and C. Each energy is the difference of two self-consistent total energies, with and without the hole (ΔSCF). The hole is spherical and has no spin, and the rest of the core is frozen. The runs have no spin. The electron leaves the slab. Our own classical correction turns the thin slab, with a hole in every cell, into a thick solid with one hole. It treats the hole as a charge in a layered dielectric (after Komsa and Pasquarello, Phys. Rev. Lett. 110, 095505, 2013), whose permittivity is the slab's own answer to a field in r²SCAN. With a hole the bands' fillings are held, with few or no empty bands, so VASP's warnings of too few bands and of their order are expected. The energy is minimised until a step gains under 3 meV, or for at most 16 steps (twice, if those still gain over 30), in PBEsol from the ground state's orbitals, and then in each other functional from the last one's. That aims at the state which grows out of the ground state, though where the hole pulls an empty level down, electrons can drift into it. Charges are Bader's, from critic2, and count the hole's own. They're only a rough guide to a shift, since a hole makes its atom's basin swell, and the border between two atoms of one element moves easily. So a species' gain of Bader electrons overstates what the hole draws from the slab, most of all where its atom is bonded to the surface. A bond here is a distance within about 0.4 Å of the sum of two covalent radii.", "scale": "The calculation gives only differences, so each functional is made to match one measured line of each element, which no shift depends on: In 3d5/2 at 443.9 eV from the Fermi level in indium (as given by the X-Ray Data Booklet), with HSE06 made to match r²SCAN on InMe3 gas instead; C 1s at 290.84 eV in CH4 gas (as given by Wang and Chong, 2025); O 1s at 539.9 eV in H2O gas (as given by Ozaki et al., 2016); Al 2p3/2 at 72.7 eV from the Fermi level in aluminium (as given by Preobrajenski et al., 2021), with HSE06 made to match r²SCAN on AlCl3 gas instead; N 1s at 405.52 eV in NH3 gas (as given by Jana and Herbert, 2023). ", "known_errors": "Our lab check was on OH, water and small molecules on oxides, half of them on TiO₂. r²SCAN missed 14 measured shifts between two lines of one element in one sample by 0.30 eV on average, or 11% of their mean size (HSE06 by 0.31 eV and PBEsol by 0.29 eV), and by 1.1 at most, and had the right sign in 14 of the 14 of 0.2 eV or more. It missed 4 distances between lines of unlike elements by 0.34 eV on average, or 0.16% (HSE06 by 0.26 eV and PBEsol by 0.53 eV), and by 0.5 at most. That met our own marks. It had no case like this one, with such a species on this sort of substrate, so these values' errors may be larger. The scale of In and Al is set in a metallic crystal, and carries over to other materials less well. On such scales r²SCAN's binding energies of gases were off from measurements by -0.1 to +0.1 eV for Sn, -1.2 to -0.3 eV for Ti, -1.1 to -0.3 eV for Cr, +0.3 to +0.4 eV for Fe and +0.2 to +0.9 eV for Co (at most 0.3%), and no other element was tested. A distance between such a line and another element's has that error too, and shifts between like compounds should be surer. On the molecules by which we chose the PAW files, r²SCAN's shifts differed on average from those of all-electron PySCF, whose whole core relaxes, by 0.04 eV for In (2%; 3 molecules; 0.08 eV in the final-state part alone), 0.05 eV for C (1%; 10 molecules; 0.03 eV in the final-state part alone), 0.03 eV for O (2%; 8 molecules; 0.05 eV in the final-state part alone), 0.15 eV for Al (6%; 6 molecules; 0.09 eV in the final-state part alone) and 0.04 eV for N (1%; 8 molecules; 0.02 eV in the final-state part alone). In tests on a few insulators and semiconductors, a line moved by 0.03 eV on average and 0.16 at most with the holes twice as far apart, at the same coverage (21 holes, in PBEsol); by 0.03 eV on average and 0.10 at most with a thicker slab (9 holes, in PBEsol); by 0.01 eV on average and 0.08 at most with a finer k-mesh (15 holes, in PBEsol); by 0.03 eV on average and 0.13 at most with a cutoff of 600 eV and exact projectors (9 holes, in r²SCAN). Between our thin slabs of one compound, the distance of the substrate's own lines from each other varies by up to about 0.4 eV (0.7 in SrTiO₃). No shift of a surface species from a free molecule was checked against measurements, and such a one also has the error of the face's vacuum level. The lines are for this coverage, and include the field of the species in the other cells. In three PBEsol tests outside metals, a quarter of the coverage moved a line by 0.14 to 0.37 eV, or 14 to 27% of the species' change to the vacuum level. A line also depends on its structure: bonds 0.02 Å shorter moved one molecule's Hf 4f by 0.22 eV.", "substrate": {"about": "Its own lines are of a hole on one atom near the clean slab's middle, which is only 6 Å under its outermost atoms, moved by their initial-state shifts to the mean of that element's atoms there.", "binding_energy_eV": {"Al 2p3/2": {"r²SCAN": 78.35, "HSE06": 78.31, "PBEsol": 78.13}, "N 1s": {"r²SCAN": 401.78, "HSE06": 401.89, "PBEsol": 401.87}}, "electronic_permittivity_in_the_slab's_middle_in_r²SCAN": 4.1, "change_of_the_vacuum_level_from_the_clean_face's_in_r²SCAN_eV": 0.45}, "lines": [{"line": "In 3d5/2", "atom": "In1", "which_is": "In in InMe3, bonded to 3 C, and to O of the surface", "atoms_like_it_with_itself": 1, "bond_lengths_ang": {"C": [2.17, 2.19, 2.21], "surface O": [2.33]}, "height_over_the_clean_face's_outermost_heavy_atom_ang": 2.1, "binding_energy_eV": {"r²SCAN": 448.58, "HSE06": 448.59, "PBEsol": 448.53}, "shifts": [{"from": "free InMe3's In bonded to 3 C", "eV": {"r²SCAN": -1.91, "HSE06": -1.91, "PBEsol": -1.98}, "initial-state_part_in_r²SCAN_eV": -0.89, "final-state_part_in_r²SCAN_eV": -1.02}], "in_r²SCAN": {"bader_charge_without_and_with_the_hole_e": [1.28, 1.65], "species'_gain_of_bader_electrons_with_the_hole": 0.11, "correction_for_the_hole's_images_already_included_eV": 4.26}}, {"line": "C 1s", "atom": "C2", "which_is": "C in InMe3, bonded to 3 H and In", "atoms_like_it_with_itself": 3, "bond_lengths_ang": {"H": [1.09, 1.09, 1.09], "In": [2.19]}, "height_over_the_clean_face's_outermost_heavy_atom_ang": 1.8, "binding_energy_eV": {"r²SCAN": 287.89, "HSE06": 287.94, "PBEsol": 287.94}, "shifts": [{"from": "free InMe3's C bonded to 3 H and In", "eV": {"r²SCAN": -1.46, "HSE06": -1.45, "PBEsol": -1.53}, "initial-state_part_in_r²SCAN_eV": -0.45, "final-state_part_in_r²SCAN_eV": -1.01}], "in_r²SCAN": {"bader_charge_without_and_with_the_hole_e": [-0.39, -1.19], "species'_gain_of_bader_electrons_with_the_hole": 0.07, "range_of_the_like_atoms'_initial-state_shifts_from_this_one_eV": [-0.19, 0.12], "correction_for_the_hole's_images_already_included_eV": 4.23}}, {"line": "O 1s", "atom": "O3", "which_is": "surface O bonded to H and Al, and to In of the species", "atoms_like_it_with_itself": 1, "bond_lengths_ang": {"H": [0.98], "Al": [1.76], "species In": [2.33]}, "hydrogen_bonds": ["accepted from N, 2.29 Å from the H", "donated to O, 1.80 Å from the H"], "height_over_the_clean_face's_outermost_heavy_atom_ang": 0.0, "binding_energy_eV": {"r²SCAN": 536.46, "HSE06": 536.42, "PBEsol": 536.38}, "in_r²SCAN": {"bader_charge_without_and_with_the_hole_e": [-1.48, -0.91], "correction_for_the_hole's_images_already_included_eV": 3.92}}], "agreement_of_the_functionals": {"shifts_whose_sign_they_agree_on": 2, "shifts_whose_sign_they_disagree_on": 0, "their_mean_span": "0.07 eV, or 4% of the shifts' mean size"}, "clean_face's_top_atoms'_binding_energies_in_r²SCAN_eV": ["O bonded to H and Al, 0.0 Å deep: 536.44"], "structure": {"about": "In Å, with z along the outward normal. The atoms with lines are numbered, and the rest of the species and the slab's nearest atoms follow.", "cell_ang": [[10.556, 0.0, 0.0], [-4.685, 8.773, 0.0], [0.0, 0.0, 27.0]], "atoms": ["In1 0.00 0.00 0.00", "C2 0.01 -2.17 -0.30", "O3 0.66 0.69 -2.12", "C 1.70 0.95 0.96", "H 1.72 2.02 0.74", "H 2.64 0.52 0.61", "H 1.66 0.84 2.04", "C -1.90 1.12 0.05", "H -2.03 1.72 -0.86", "H -1.82 1.83 0.88", "H -2.81 0.54 0.22", "H 0.76 -2.46 -1.04", "H 0.29 -2.67 0.64", "H -0.96 -2.55 -0.61", "H 1.52 1.11 -1.88", "Al 0.22 1.10 -3.77", "H -2.23 -0.51 -1.39", "H 1.49 -1.30 -2.90", "H -1.28 -2.75 -2.89", "H 6.35 3.85 -1.50", "H 6.92 1.65 -2.91", "O -2.52 -1.01 -2.16", "O 2.78 -3.87 -2.16", "O 3.09 1.95 -2.17", "H -0.88 3.13 -2.91", "N 1.84 1.33 -4.71", "H 3.49 -3.47 -1.64", "N -0.69 2.76 -3.85", "H 3.74 2.34 -1.58", "N 1.66 -1.62 -3.86", "N -0.90 -0.14 -4.65", "O 5.79 3.39 -2.15", "N -1.09 -3.08 -3.85", "N 7.12 1.31 -3.86", "Al 2.55 -3.30 -3.77", "Al 2.94 2.56 -3.79", "Al 2.72 -0.33 -4.71", "H -4.38 -2.04 -1.67"]}, "run_times": ["the ground state of a slab in VASP, in PBEsol and then r²SCAN and then HSE06, with its answer to a field (145 atoms): 829 s on 16 vCPUs (AMD EPYC).", "a core hole of a slab in VASP, in PBEsol and then r²SCAN and then HSE06, 3 runs (145 atoms): 474 to 637 s each on 16 vCPUs (AMD EPYC)."]}